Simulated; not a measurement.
{"formula": "Sc3Au2Zn", "space_group": "P4/mmm", "property": "Mössbauer parameters", "of": {"nucleus": "197Au"}, "method": {"name": "r²SCAN", "program": "dft", "known_error": "Those of linear gold(I) were 11 to 38% too small, and those of square-planar gold(III) up to 1.9 mm/s off, most of all where the measured one is near zero."}, "notes": ["Spin–orbit coupling is left out, which can move the gradients at and beside Au. In our tests it moved some heavy elements' by next to nothing, and Bi's in Bi₂Se₃ by over half.", "The line was fitted to shifts from −1.47 to +2.45 mm/s, so one outside that range may be further off."], "structure": {"cell": {"a": 3.377, "c": 10.03}, "sites": [["Sc", "1a", 0, 0, 0], ["Sc", "2g", 0, 0, 0.3365], ["Au", "2h", 0.5, 0.5, 0.1735], ["Zn", "1d", 0.5, 0.5, 0.5]], "relaxed_in": "r²SCAN", "starting_structure": "a calculated one from the Open Quantum Materials Database"}, "values": {"sites": {"Au": {"isomer_shift_mm_per_s": null, "quadrupole_splitting_mm_per_s": -0.48, "Vzz_1e21_V_per_m2": -4.56, "asymmetry": 0, "Vzz_axis": "along c"}}}, "ground_state": {"method": "r²SCAN", "program": "dft", "energy_above_hull_meV_per_atom": 9, "magnetic_order": "none"}, "notes_on_the_results": {"notes": ["The parameters are for atoms at rest. Velocities are for the γ ray of 77.3 keV. The splitting has the sign of eQVzz, for the ground level's tabulated quadrupole moment Q of +547 mb (Stone, IAEA, INDC(NDS)-0833, 2021).", "At Au the isomer shift comes out as +5.75 mm/s.", "By Löwdin's projections in the DFT code, Au's d orbitals hold 9.60 electrons, and dxy + dx²−y² − (dxz + dyz)/2 − dz² is 0.00, with z along the axis of Vzz. These counts move charge from anions to cations, so they compare only between sites with like neighbours, and to about 0.03 electron. A positive imbalance makes Vzz more positive, but uneven p orbitals, which aren't counted, often outweigh it.", "The isomer shift is against a source in Pt, from the density at the nucleus by a straight line that is fitted to the measured shifts of 12 sites. It misses those by nearly a fifth of their range, so the shift isn't given as a value."]}, "run_times": {"this_property": ["r²SCAN single point with electric field gradients (6 atoms, 3,468 k-points): 56 s on 4 vCPUs (Intel Xeon).", "r²SCAN single point with electric field gradients on a coarser k-mesh as a check (6 atoms, 1,568 k-points): 13 s on 4 vCPUs (Intel Xeon).", "r²SCAN single point (6 atoms, 768 k-points): 15 s on 4 vCPUs (AMD EPYC).", "Together these used 5.6 vCPU-minutes."]}}